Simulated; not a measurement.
{"formula": "La2MgTiO6", "space_group": "P2_1/c", "property": "Seebeck coefficient against doping and temperature", "of": {"carriers": "electrons"}, "method": {"name": "Boltzmann equation at a constant relaxation time, on r²SCAN's bands with spin–orbit coupling", "program": "The DFT code and BoltzTraP2 26.3.1"}, "notes": ["BoltzTraP2 interpolated the bands from 128 k-points that symmetry leaves distinct, and misses further points near the edges by about 1 meV.", "Each mass is that of one parabolic band with as many electrons and the same conductivity or Seebeck coefficient.", "The values without an axis are for grains of all orientations side by side. In so low a symmetry the axes are the conductivity's principal ones, which are found anew at each doping and temperature.", "While one sign of carrier conducts, the coefficient depends on how the relaxation time changes with energy, and not on its length. The second set of values has scattering in proportion to the density of states, which in doped crystals missed measurements by more, nearly always falling short, and sometimes had the wrong sign.", "Doping only moves the Fermi level in the static crystal's bands, which is crude at 10²¹ per cm³. Phonon drag and polarons are left out, and whether the crystal can be so doped or so heated isn't calculated.", "The remaining notes are on the crystal's structure and ground state.", "In a wide-gap oxide of Ti, V, Nb, Ta, Mo or W, the gap in r²SCAN is typically 0 to 15% below the measured edge of absorption, by our tests."], "caution": "Some of these results are doubtful; see the notes after them.", "structure": {"cell": {"a": 5.559, "b": 5.587, "c": 9.624, "beta": 125.19}, "sites": [["La", "4e", 0.2562, 0.032, 0.7495], ["Mg", "2a", 0, 0, 0], ["Ti", "2d", 0.5, 0, 0.5], ["O", "4e", 0.1795, 0.0172, 0.257], ["O", "4e", 0.2635, 0.7087, 0.0404], ["O", "4e", 0.3341, 0.2212, 0.0421]], "relaxed_in": "r²SCAN", "starting_structure": "a measured one from the Crystallography Open Database"}, "values": {"net_doping_per_cm3": [1e+18, 1e+19, 1e+20, 1e+21], "seebeck_coefficient_microvolt_per_K": {"300 K": [-641, -444, -258, -130], "600 K": [-772, -574, -378, -194], "900 K": [-822, -623, -426, -231]}, "seebeck_coefficient_with_scattering_by_density_of_states_microvolt_per_K": {"300 K": [-546, -349, -161, -20], "600 K": [-668, -470, -274, -97], "900 K": [-738, -539, -342, -152]}, "seebeck_coefficient_by_axis_microvolt_per_K": {"best conducting": {"300 K": [-633, -435, -248, -119], "600 K": [-765, -566, -371, -190], "900 K": [-819, -621, -423, -230]}, "second": {"300 K": [-659, -462, -278, -148], "600 K": [-785, -587, -390, -202], "900 K": [-825, -627, -429, -232]}, "third": {"300 K": [-638, -441, -254, -125], "600 K": [-767, -569, -373, -191], "900 K": [-822, -623, -425, -232]}}, "conductivity_over_relaxation_time_1e18_per_ohm_m_s": {"300 K": [0.0091, 0.091, 0.86, 6.6], "600 K": [0.0056, 0.056, 0.55, 4.8], "900 K": [0.0038, 0.038, 0.37, 3.4]}, "conductivity_over_relaxation_time_by_axis_1e18_per_ohm_m_s": {"best conducting": {"300 K": [0.013, 0.13, 1.2, 8.6], "600 K": [0.0074, 0.074, 0.72, 6.2], "900 K": [0.0049, 0.049, 0.48, 4.4]}, "second": {"300 K": [0.0076, 0.076, 0.74, 6.6], "600 K": [0.0055, 0.054, 0.54, 4.9], "900 K": [0.0038, 0.038, 0.38, 3.5]}, "third": {"300 K": [0.0066, 0.066, 0.62, 4.6], "600 K": [0.0039, 0.039, 0.38, 3.3], "900 K": [0.0026, 0.026, 0.26, 2.3]}}, "fermi_level_above_the_conduction_band_bottom_eV": {"300 K": [-0.12, -0.06, 0.0, 0.09], "600 K": [-0.33, -0.21, -0.09, 0.04], "900 K": [-0.57, -0.39, -0.21, -0.03]}, "conductivity_mass_in_electron_masses": {"300 K": [3.1, 3.1, 3.3, 4.3], "600 K": [5.0, 5.1, 5.1, 5.9], "900 K": [7.5, 7.5, 7.5, 8.2]}, "seebeck_mass_in_electron_masses": {"300 K": [3.1, 3.2, 3.4, 5.0], "600 K": [4.3, 4.3, 4.4, 4.6], "900 K": [4.2, 4.2, 4.2, 4.2]}, "highest_power_factor_over_relaxation_time_1e10_W_per_m_K2_s": {"300 K": 11, "600 K": 18, "900 K": 18}, "doping_at_that_power_factor_per_cm3": {"300 K": 1e+21, "600 K": 1e+21, "900 K": 1e+21}, "seebeck_coefficient_at_that_power_factor_microvolt_per_K": {"300 K": -130, "600 K": -194, "900 K": -231}, "gap_of_these_bands_eV": 3.67}, "ground_state": {"method": "r²SCAN", "program": "dft", "energy_above_hull_meV_per_atom": 0, "magnetic_order": "none"}, "notes_on_the_results": {"notes": ["The bands have a gap of 3.67 eV, against a gap of 3.68 eV without spin–orbit coupling. r²SCAN puts empty f bands too low and filled ones too high, so these results would be unreliable if the narrow f bands of La lay near a band edge, which this calculation doesn't tell.", "Within 0.3 eV of their bottom, the conduction bands have minima at Γ (one valley), at the zone-boundary point k = (0.5, 0.5, −0.5) (one valley, shared by 2 bands, 0.10 eV higher), at the zone-boundary point k = (0.5, 0, 0) (one valley, 0.25 eV higher) and at Γ (one valley, 0.30 eV higher). Here k is in the reciprocal axes of the conventional cell. Valleys with a barrier of under 15 meV between them count as one.", "The highest power factor is sought among the dopings of 10¹⁷ to 10²¹ per cm³ that give the coefficient the carriers' own sign, and leave the Fermi level within 0.5 eV of the gap. At 300, 600 and 900 K it is still rising at one of those limits."], "on_the_method": {"known_error": "In our only tests with gaps over 1 eV in r²SCAN, on three oxides and TiCoSb, whose gaps reach 2.2 eV, it fell short of all 14 measured coefficients, typically by a third."}}, "run_times": {"this_property": ["r²SCAN+SOC single point with band energies, 3 runs (20 atoms, 36 k-points): from 17 s (bands at 13 k-points) to 73 s (bands at 91 k-points) on 16 vCPUs (AMD EPYC), summing to 2.0 min.", "BoltzTraP2, band interpolation and Boltzmann transport (20 atoms, 20 bands, 128 irreducible k-points): 6 s on 4 vCPUs (AMD EPYC).", "BoltzTraP2, band interpolation and search for valleys (20 atoms, 20 bands, 128 irreducible k-points): 3 s on 4 vCPUs (AMD EPYC).", "Together these used 32 vCPU-minutes."]}}